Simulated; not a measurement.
{"formula": "Cr2GeVS6", "space_group": "R3", "property": "magnetic ground state among collinear orders", "method": {"name": "r²SCAN", "program": "dft", "known_error": "On insulators without a U in our tests, it told rightly whether a magnet has a net moment or is an antiferromagnet in 124 of 135, missed measured ordered moments by 0.4 μB on average, and gave an order to 9 of 22 that really have none. Its competing phases and elements may have used any of our builds. Put on one zero, their energies agreed within 0.13 meV per atom in nine of ten, but about one magnetic run in fifty ended in another state."}, "notes": ["The moments are spins alone, and a site's is that within a sphere whose radius is about 0.4 of its atom's shortest bond.", "A label such as Cr1 counts that element's sites, in the structure's order."], "caution": "Some of these results are doubtful; see the notes after them.", "values": {"magnetic_order": "antiferromagnetic", "kind_of_order_is_decided_in_this_method": true, "net_moment_μB_per_formula_unit": 0.0, "site_moments_μB": {"Cr1": [2.68, -2.68], "Cr2": [2.65, -2.65], "V": [2.02, -2.02], "S1": [0.09, -0.09, 0.04, -0.04]}, "list_of_orders": [{"order": "spins opposed in all of the Cr2–V pairs at 3.19 Å, none of the Cr1–V pairs at 3.55 Å, none of the Cr2–V pairs at 4.19 Å, none of the Cr1–Cr2 pairs at 4.44 Å and all at 4.47 Å", "energy_meV_per_magnetic_atom": -4.2}, {"order": "spins opposed in all of the Cr2–V pairs at 3.19 Å, 1/3 of the Cr1–V pairs at 3.55 Å, 1/3 of the Cr2–V pairs at 4.19 Å, 2/3 of the Cr1–Cr2 pairs at 4.44 Å and 2/3 at 4.47 Å", "energy_meV_per_magnetic_atom": -3.2}, {"order": "the ground state's order (spins opposed in all of the Cr2–V pairs at 3.19 Å, 2/3 of the Cr1–V pairs at 3.55 Å, 1/3 of the Cr2–V pairs at 4.19 Å, 1/3 of the Cr1–Cr2 pairs at 4.44 Å and 1/3 at 4.47 Å)", "energy_meV_per_magnetic_atom": -2.9}, {"order": "parallel spins", "energy_meV_per_magnetic_atom": 0}, {"order": "Cr opposed to V (spins opposed in all of the Cr2–V pairs at 3.19 Å, all of the Cr1–V pairs at 3.55 Å, all of the Cr2–V pairs at 4.19 Å, none of the Cr1–Cr2 pairs at 4.44 Å and none at 4.47 Å)", "energy_meV_per_magnetic_atom": 18.3}]}, "structure": {"cell": {"a": 6.077, "c": 16.396}, "sites": [["Cr", "3a", 0, 0, 0], ["Cr", "3a", 0, 0, 0.5012], ["Ge", "3a", 0, 0, 0.1926], ["V", "3a", 0, 0, 0.6907], ["S", "9b", 0.0086, 0.6967, 0.0944], ["S", "9b", 0.0071, 0.3134, 0.5933]], "relaxed_in": "r²SCAN", "starting_structure": "a calculated one from the Alexandria database"}, "ground_state": {"method": "r²SCAN", "program": "dft", "energy_above_hull_meV_per_atom": 83}, "notes_on_the_results": {"notes": ["By their coarse meshes of k-points, the list's energies can be several meV off.", "Spins are opposed in all of the Cr2–V pairs at 3.11 Å and in 2/3 of the Cr1–V pairs at 3.53 Å. The spins form alternating (102) layers, 1.5 Å apart.", "This is the lowest state found from 18 collinear starts. The list's distances and energies, per Cr or V atom, are from rougher runs with fewer k-points, on the structure relaxed from parallel spins. With the two compared states relaxed and with the full k-points, this state lies 26 meV per Cr or V atom below parallel spins. The order that is lowest in the list ends 6.6 meV per Cr or V atom above this one. The list leaves out further states, from +1.9 up. In the list, the state at 0 is a metal.", "In its magnetic order, a distortion strains the crystal by up to 0.5% and shifts atoms by up to 0.02 Å, which is averaged out in the structure that is given. Before that averaging, Cr1 has 6 S at 2.39 to 2.44 Å.", "Without a U, the gap in r²SCAN of a compound with moments on an open d shell can be several times too narrow."]}}